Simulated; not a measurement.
{"formula": "YIr2CuB", "space_group": "P4/mmm", "property": "relaxed structure and formation energy", "method": {"name": "r²SCAN", "program": "our DFT code", "known_error": "On alloys and other crystals with few anions or none in our tests, it missed measured formation enthalpies by 0.05 eV per atom and volumes by 1.5% on average. Its competing phases and elements may have used any of our builds. Put on one zero, their energies agreed within 0.13 meV per atom in nine of ten, but about one magnetic run in fifty ended in another state."}, "notes": ["A learned potential took the relaxation's first steps, and DFT finished it. No distortion of lower symmetry was looked for, except any that an order of spins or orbitals brings, so the crystal may be unstable against one.", "The values with spin–orbit coupling rest on a further run, with no atom moved. All the others leave it out. In our tests on six compounds, our DFT code and VASP differed by 0.01 eV per atom on average in the coupling's effect on the formation energy.", "The hull is built from a list of measured and predicted phases of these elements, in the same method. Most of those were relaxed by a learned potential and then loosely by DFT, which in a few left the potential's cell as it was.", "In our tests the cohesive energies of 22 transition metals missed by 0.4 eV per atom on average, and a compound carries its elements' errors in proportion.", "The states at the Fermi level are averaged over about 0.1 eV.", "The formation energy is relative to hcp Y (ferromagnetic in r²SCAN, unlike the real metal; the moments lower that metal by about 40 meV per Y atom), fcc Ir, fcc Cu and α-rhombohedral B.", "Our list of phases has no other structure of this formula, so none was compared."], "structure": {"cell": {"a": 4.186, "c": 4.168}, "sites": [["Y", "1a", 0, 0, 0], ["Ir", "2e", 0, 0.5, 0.5], ["Cu", "1c", 0.5, 0.5, 0], ["B", "1d", 0.5, 0.5, 0.5]], "relaxed_in": "r²SCAN", "before_relaxation": {"source": "a calculated one from the Alexandria database", "space_group": "P4/mmm", "cell": {"a": 4.216, "c": 4.205}, "sites": [["Y", "1a", 0, 0, 0], ["Ir", "2e", 0, 0.5, 0.5], ["Cu", "1c", 0.5, 0.5, 0], ["B", "1d", 0.5, 0.5, 0.5]]}}, "values": {"formation_energy_eV_per_atom": -0.576, "energy_above_hull_meV_per_atom": 106, "cohesive_energy_eV_per_atom": 6.27, "band_gap_eV": 0.0, "states_at_fermi_level_per_eV_per_atom": 0.15, "unenhanced_sommerfeld_coefficient_mJ_per_K2_per_mol_of_atoms": 0.34, "density_g_per_cm3": 12.45, "volume_Å3_per_atom": 14.61, "magnetic_order": "none", "formation_energy_with_spin_orbit_eV_per_atom": -0.553, "band_gap_with_spin_orbit_eV": 0.0, "states_at_fermi_level_with_spin_orbit_per_eV_per_atom": 0.15, "dimensions_of_bonding": 3, "is_polar": false, "nearest_neighbours_Å": {"Cu–B": 2.08, "Ir–B": 2.09, "Y–Ir": 2.95}, "neighbours": {"Y": "8 Ir at 2.95 Å and 4 Cu at 2.96 Å [cuboctahedron]", "Ir": "2 B at 2.09 Å (180° apart), 4 Y at 2.95 Å, 4 Cu at 2.95 Å and 4 Ir at 2.96 Å", "Cu": "2 B at 2.08 Å (180° apart), 8 Ir at 2.95 Å and 4 Y at 2.96 Å", "B": "2 Cu at 2.08 Å and 4 Ir at 2.09 Å [BCu₂Ir₄ octahedron]"}, "lowest_mixture_of_other_formulas": [{"formula": "YIr2B2", "space_group": "Fddd", "share_of_atoms": 0.5, "formation_energy_eV_per_atom": -0.841, "structure_is_from": "the Materials Project"}, {"formula": "YIr2", "space_group": "Fd-3m", "share_of_atoms": 0.3, "formation_energy_eV_per_atom": -0.872, "structure_is_from": "the Materials Project"}, {"formula": "Cu", "share_of_atoms": 0.2}], "energy_above_that_mixture_meV_per_atom": 106}, "notes_on_the_results": {"notes": ["No lower state came from starting with parallel spins."]}, "run_times": {"relaxation_and_ground_state": ["The learned potential PET-MAD, first guess at the structure, which DFT may not use (5 atoms): 11 s on 4 vCPUs (AMD EPYC).", "Our DFT code, r²SCAN single point, 5 runs (5 atoms): from 5 s (432 k-points, light settings) to 14 s (1,152 k-points) on 4 vCPUs, summing to 49 s.", "Our DFT code, r²SCAN relaxation (5 atoms, 500 k-points, 5 steps): 15 s on 4 vCPUs (Intel Xeon).", "Our DFT code, r²SCAN single point with band energies (5 atoms, 588 k-points, bands at 270 k-points): 11 s on 4 vCPUs (AMD EPYC).", "Our DFT code, r²SCAN single point with density of states (5 atoms, 250 k-points, 2,000-point k-mesh for the density of states): 17 s on 4 vCPUs (Intel Xeon).", "Our DFT code, r²SCAN+SOC single point with density of states (5 atoms, 250 k-points, 2,000-point k-mesh for the density of states): 13 s on 16 vCPUs (Intel Xeon).", "Together these used 10 vCPU-minutes."]}}